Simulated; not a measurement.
{"formula": "Sc3Mg2Zn2", "space_group": "C2/m", "property": "relaxed structure and formation energy", "method": {"name": "r²SCAN", "program": "dft", "known_error": "On alloys and other crystals with few anions or none in our tests, it missed measured formation enthalpies by 0.05 eV per atom and volumes by 1.5% on average. Its competing phases and elements may have used any of our builds. Put on one zero, their energies agreed within 0.13 meV per atom in nine of ten, but about one magnetic run in fifty ended in another state."}, "notes": ["A learned potential took the relaxation's first steps, and DFT finished it. No distortion of lower symmetry was looked for, except any that an order of spins or orbitals brings, so the crystal may be unstable against one.", "The hull is built from a list of measured and predicted phases of these elements, in the same method. Most of those were relaxed by a learned potential and then loosely by DFT, which in a few left the potential's cell as it was.", "In our tests the cohesive energies of 22 transition metals missed by 0.4 eV per atom on average, and a compound carries its elements' errors in proportion.", "The states at the Fermi level are averaged over about 0.1 eV.", "A label such as Sc1 counts that element's sites, in the structure's order.", "The formation energy is relative to hcp Sc (ferromagnetic in r²SCAN, unlike the real metal; the moments lower that metal by about 40 meV per Sc atom), hcp Mg and hcp Zn.", "Our list of phases has no other structure of this formula, so none was compared."], "structure": {"cell": {"a": 10.054, "b": 4.633, "c": 6.124, "beta": 91.94}, "sites": [["Sc", "2a", 0, 0, 0], ["Sc", "4i", 0.3841, 0, 0.3224], ["Mg", "4i", 0.3062, 0, 0.8165], ["Zn", "4i", 0.1117, 0, 0.4277]], "relaxed_in": "r²SCAN", "before_relaxation": {"source": "a calculated one from the Alexandria database", "space_group": "C2/m", "cell": {"a": 10.09, "b": 4.656, "c": 6.141, "beta": 91.89}, "sites": [["Sc", "2a", 0, 0, 0], ["Sc", "4i", 0.3861, 0, 0.3201], ["Mg", "4i", 0.3053, 0, 0.8179], ["Zn", "4i", 0.1137, 0, 0.4282]]}}, "values": {"formation_energy_eV_per_atom": -0.185, "energy_above_hull_meV_per_atom": 64, "cohesive_energy_eV_per_atom": 2.82, "band_gap_eV": 0.0, "states_at_fermi_level_per_eV_per_atom": 0.84, "unenhanced_sommerfeld_coefficient_mJ_per_K2_per_mol_of_atoms": 1.98, "density_g_per_cm3": 3.66, "volume_Å3_per_atom": 20.37, "magnetic_order": "none", "dimensions_of_bonding": 3, "is_polar": false, "nearest_neighbours_Å": {"Zn–Zn": 2.44, "Sc–Zn": 2.78, "Mg–Zn": 2.89}, "neighbours": {"Sc1": "2 Zn at 2.81 Å (180° apart), 6 Mg (4 at 3.21 and 2 at 3.31 Å) and 4 Sc at 3.28 Å", "Sc2": "5 Zn (2 at 2.78, 1 at 2.83 and 2 at 3.30 Å), 5 Mg at 3.10 to 3.26 Å and 3 Sc (1 at 3.13 and 2 at 3.28 Å)", "Mg": "3 Zn (2 at 2.89 and 1 at 3.03 Å), 8 Sc at 3.10 to 3.31 Å and 2 Mg at 3.45 Å", "Zn": "1 Zn at 2.44 Å, 6 Sc (4 at 2.78 to 2.83 and 2 at 3.30 Å) and 3 Mg (2 at 2.89 and 1 at 3.03 Å)"}, "lowest_mixture_of_other_formulas": [{"formula": "ScZn", "space_group": "Pm-3m", "share_of_atoms": 0.476, "formation_energy_eV_per_atom": -0.407, "structure_is_from": "the Materials Project"}, {"formula": "ScMg3", "space_group": "P6_3/mmc", "share_of_atoms": 0.381, "formation_energy_eV_per_atom": -0.033, "structure_is_from": "the Materials Project"}, {"formula": "Sc2Zn", "space_group": "Pnma", "share_of_atoms": 0.143, "formation_energy_eV_per_atom": -0.295, "structure_is_from": "OQMD"}], "energy_above_that_mixture_meV_per_atom": 64}, "notes_on_the_results": {"notes": ["No lower state came from starting with parallel or opposed spins. The first, coarse run had moments, which died in the relaxation."]}, "run_times": {"relaxation_and_ground_state": ["The learned potential PET-MAD, first guess at the structure, which DFT may not use (7 atoms): 12 s on 4 vCPUs (AMD EPYC).", "r²SCAN single point, 11 runs (7 atoms): from 12 s (240 k-points, light settings) to 39 s (240 k-points, spin-polarised, light settings) on 4 vCPUs, summing to 4.7 min.", "r²SCAN single point, 7 runs (14 atoms, spin-polarised, light settings): from 9 s (144 k-points) to 24 s (120 k-points) on 16 vCPUs (AMD EPYC), summing to 95 s.", "r²SCAN relaxation, 2 runs (7 atoms, 288 k-points, spin-polarised, 5 steps): 19 to 25 s each on 16 vCPUs (AMD EPYC).", "r²SCAN single point with band energies (7 atoms, 300 k-points, bands at 468 k-points): 8 s on 16 vCPUs (AMD EPYC).", "Together these used 59 vCPU-minutes."]}}